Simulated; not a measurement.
{"formula": "Hf2Fe2Si2C", "space_group": "C2/m", "property": "relaxed structure and formation energy", "method": {"name": "r²SCAN", "program": "dft", "known_error": "On magnetic metals in our tests, it missed measured formation enthalpies by 0.08 eV per atom and volumes by 2% on average. Its competing phases and elements may have used any of our builds. Put on one zero, their energies agreed within 0.13 meV per atom in nine of ten, but about one magnetic run in fifty ended in another state."}, "notes": ["A learned potential took the relaxation's first steps, and DFT finished it. No distortion of lower symmetry was looked for, except any that an order of spins or orbitals brings, so the crystal may be unstable against one.", "The values with spin–orbit coupling rest on a further run, with no atom moved and the spins started along c. All the others leave it out.", "The hull is built from a list of measured and predicted phases of these elements, in the same method. Most of those were relaxed by a learned potential and then loosely by DFT, which in a few left the potential's cell as it was.", "In our tests the cohesive energies of 22 transition metals missed by 0.4 eV per atom on average, and a compound carries its elements' errors in proportion.", "The states at the Fermi level are averaged over about 0.1 eV.", "Our list of phases has no other structure of this formula, so none was compared.", "r²SCAN puts the magnetic metals Cr, Fe and Co too low in energy beside many of their compounds, so one that has been made can seem unstable, most of all where that element is among its competing phases. In our tests, the formation energies of CoSb, Co₂P, Zr₂Co, HfCo₂, FeGe, FeSi and Cr₃Si lay about 0.1 to 0.2 eV per atom above measured ones, but those of Pt's alloys with Cr or Fe (CrPt₃, FePt, FePt₃ and Fe₃Pt) lay about as far below."], "caution": "Some of these results are doubtful; see the notes after them.", "values": {"formation_energy_eV_per_atom": -0.565, "energy_above_hull_meV_per_atom": 127, "cohesive_energy_eV_per_atom": 6.14, "band_gap_eV": 0.0, "states_at_fermi_level_per_eV_per_atom": 0.35, "unenhanced_sommerfeld_coefficient_mJ_per_K2_per_mol_of_atoms": 0.82, "density_g_per_cm3": 9.62, "volume_Å3_per_atom": 13.24, "magnetic_order": "antiferromagnetic", "kind_of_order_is_decided_in_this_method": true, "net_moment_μB_per_formula_unit": 0.0, "formation_energy_with_spin_orbit_eV_per_atom": -0.564, "band_gap_with_spin_orbit_eV": 0.0, "states_at_fermi_level_with_spin_orbit_per_eV_per_atom": 0.35, "dimensions_of_bonding": 3, "is_polar": false, "nearest_neighbours_Å": {"Fe–C": 1.75, "Fe–Si": 2.21, "Hf–C": 2.42}, "neighbours": {"Hf": "2 C at 2.42 Å (99° apart), 5 Si (2 at 2.79, 1 at 2.81 and 2 at 2.87 Å), 6 Fe at 2.93 to 3.06 Å and 4 Hf (1 at 3.15, 2 at 3.51 and 1 at 3.52 Å) [1 more Si at 3.51 Å]", "Fe": "1 C at 1.75 Å, 3 Si (2 at 2.21 and 1 at 2.30 Å), 2 Fe at 2.65 Å and 6 Hf at 2.93 to 3.06 Å", "Si": "3 Fe (2 at 2.21 and 1 at 2.30 Å), 1 Si at 2.46 Å and 5 Hf (2 at 2.79, 1 at 2.81 and 2 at 2.87 Å)", "C": "2 Fe at 1.75 Å (180° apart) and 4 Hf at 2.42 Å [CFe₂Hf₄ octahedron, angles 81 to 99°]"}, "lowest_mixture_of_other_formulas": [{"formula": "HfFe2Si2", "space_group": "Pbcm", "share_of_atoms": 0.714, "formation_energy_eV_per_atom": -0.535, "structure_is_from": "the Materials Project"}, {"formula": "HfC", "space_group": "Fm-3m", "share_of_atoms": 0.286, "formation_energy_eV_per_atom": -1.086, "structure_is_from": "the Materials Project"}], "energy_above_that_mixture_meV_per_atom": 127}, "structure": {"cell": {"a": 10.012, "b": 3.678, "c": 6.372, "beta": 127.84}, "sites": [["Hf", "4i", 0.4378, 0, 0.7055], ["Fe", "4i", 0.2062, 0, 0.0974], ["Si", "4i", 0.1515, 0, 0.6897], ["C", "2a", 0, 0, 0]], "relaxed_in": "r²SCAN", "before_relaxation": {"source": "a calculated one from the Alexandria database", "space_group": "C2/m", "cell": {"a": 10.067, "b": 3.697, "c": 6.383, "beta": 127.71}, "sites": [["Hf", "4i", 0.4371, 0, 0.7066], ["Fe", "4i", 0.2072, 0, 0.0995], ["Si", "4i", 0.1509, 0, 0.6886], ["C", "2a", 0, 0, 0]]}}, "notes_on_the_results": {"notes": ["The formation energy is relative to hcp Hf, ferromagnetic bcc Fe, diamond Si and graphite.", "DFT often gives a metal weak moments that the real one lacks, so this one's may not be real."]}, "run_times": {"relaxation_and_ground_state": ["The learned potential PET-OMat, first guess at the structure, which DFT may not use (7 atoms): 11 s on 4 vCPUs (AMD EPYC).", "r²SCAN single point, 8 runs (7 atoms): from 15 s (576 k-points, light settings) to 33 s (400 k-points, spin-polarised, light settings) on 4 vCPUs, summing to 2.7 min.", "r²SCAN single point, 20 runs: from 9 s (7 atoms, 1,152 k-points) to 55 s (14 atoms, 576 k-points, spin-polarised) on 16 vCPUs, summing to 7.0 min.", "r²SCAN relaxation, 8 runs: from 10 s (7 atoms, 400 k-points, 6 steps) to 44 s (14 atoms, 200 k-points, spin-polarised, 8 steps) on 16 vCPUs (AMD EPYC), summing to 3.5 min.", "r²SCAN single point with band energies (14 atoms, 576 k-points, bands at 327 k-points, spin-polarised): 68 s on 16 vCPUs (AMD EPYC).", "r²SCAN single point with density of states (14 atoms, 108 k-points, 864-point k-mesh for the density of states, spin-polarised): 31 s on 16 vCPUs (AMD EPYC).", "r²SCAN+SOC single point with density of states (14 atoms, 108 k-points, 864-point k-mesh for the density of states): 2.1 min on 16 vCPUs (AMD EPYC).", "Together these used 4.0 vCPU-hours."]}}